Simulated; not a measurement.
{"series": "Guests making the same hops into vacancies of amorphous W₂N, in which only the guest changes", "guest": "B", "host": "amorphous W₂N", "what": "One B atom on a site of W, hopping into a vacancy of that site's element beside it. A real glass needn't diffuse by vacancies, which can close up, above all when it's warm.", "method": "Plane-wave PAW DFT in our DFT code, in neutral cells at the host's own lattice, with a Gaussian smearing of 0.1 eV and no vibrational terms. r²SCAN relaxed the atoms to about 0.025 eV/Å, and ran climbing-image elastic bands to 0.06, at the one k-point (¼, ¼, ¼) and without the program's default test that a top has only one unstable direction. Its energies are single points with a search for lower electronic states, on a shifted 2×2×2 mesh, with a smooth cutoff centred on 510 eV, and are extrapolated to no smearing. PBEsol and RPBE have the same structures, scaled to the host's volume in that functional, with no relaxation or search of their own, so a very low barrier can come out negative. They start from r²SCAN's state, or for a foreign guest from V to Ni afresh, with a moment on it.", "search": "The learned potential PET-MAD-S 1.6 tried 24 random vacancies, each with up to three of its nearest like atoms. 23 stayed open at both ends of a hop with a barrier, and each took its easiest such hop. r²SCAN ran 12 of them for the host's own atom, and these are among those that it confirmed. So they aren't a fair sample of all its sites, and probably favour that atom over a guest. A guest starts from that atom's band. The potential also relaxed three bowed paths for it, and r²SCAN ran the lowest that went another way, if that was about as low. Other neighbours' hops, and the vacancy's way back round the guest, weren't tried.", "definitions": "The substitution energy is that of exchanging a host atom for the guest, with both elements as reservoirs. It and the binding count from any lower state to which the host relaxed once its atom was put back (host_settled_by_eV). A vacancy's formation energy is against its own element too. The binding is positive where the guest makes the vacancy cheaper to form. The barrier is the path's top over its start. The activation over the host's own atom is the guest's barrier, less that atom's on the same hop and less the binding. An element's reference is its crystal, relaxed in each functional: α-rhombohedral B; body-centred cubic W. A rate is (kT/h) exp(−barrier/kT), with that prefactor assumed, for a guest that is already at the start. It ignores the hop back, and so is no rate of diffusion. Neighbours lie within 0.45 Å of the sum of the two covalent radii. Charges and volumes are Bader's, and are null where the program warned of unstable basins at or beside the guest, and for Be, whose charges proved erratic. Moments are Hirshfeld's, and in a host that is otherwise no magnet a small one on the cell alone may be an artefact. atoms_near lists those within 3.6 Å of the guest, by their x, y and z from it in Å. band is at the one k-point, and gives each image's distance of the guest from its start in Å, and its energy in eV. Of the other bands, an unfinished one was usually stopped as too high, so its top is no saddle, and one to no well ends under 0.05 eV below its top. band's_warnings are the program's own codes. estimated_change_at_a_relaxed_volume_eV comes from the pressures and the bulk modulus, and isn't included in any value.", "lab_check": "This sort of host hasn't been checked. In metallic glasses, changes between guests in the main method's mean activation over the host's own atom missed those in measured activation energies of diffusion by 105% of their size.", "known_errors": "Sites differ, and one guest's barriers in one host scatter by a median 60% of their mean. A missed path leaves a barrier too high. Twice as many bowed paths from another seed moved 48 barriers by a mean of 0.000 eV (0.0% of their mean size). Going from the one k-point to the mesh moved 1309 barriers of voids and vacancies by a mean of 0.05 eV (5% of their mean size), and a 3×3×3 mesh then moved 16 voids' barriers by a mean of 0.02 eV (1% of their mean size). VASP's r²SCAN, on the same structures, differed from 23 barriers by a mean of 0.005 eV (0.5% of their mean size). The test of a top's order left 13 voids' barriers unchanged, 12 of them in metallic glasses. Three more, in trial cells of nitrides, gave no comparison, as the repeat found a lower start. No larger cell was tried.", "the_host": {"cells": "3 periodic cells with no surface, chosen from four or five for a low energy and no strong Bragg peak, though so small a cell can be partly ordered or demixed. Learned potentials quenched them from the melt (PET-MAD-S 1.6 at about 300 K/ps), with springs to keep hot anions from pairing. The learned PET-MAD-S 1.6 annealed each briefly and kept whichever of 520 or more local disturbances, swaps of unlike atoms among them, lowered it, and r²SCAN relaxed it to about zero stress. Such a glass can still settle further, and a deposited film can be more porous, less pure or crystalline.", "atoms_in_a_cell": {"N": 36, "W": 72}, "in_r²SCAN_without_spin": {"density_g_cm3": 16.05, "one_cell's_rough_bulk_modulus_GPa": 280, "states_at_the_Fermi_level_per_eV_and_atom": 0.44, "mean_Bader_charges_e": {"N": -1.51, "W": 0.76}}}, "over_the_hops": {"on_W_sites": {"substitution_energy_eV": {"count": 4, "mean": {"r²SCAN": 0.3, "PBEsol": 0.39, "RPBE": 0.28}, "r²SCAN's_range": [-0.94, 1.0], "r²SCAN's_standard_error": 0.43, "methods'_agreement_beyond_0.05_eV": {"on_each_member's_sign": {"agree": 4, "disagree": 0}, "on_each_pair's_order": {"agree": 6, "disagree": 0}}}, "activation_over_the_host's_own_atom_eV": {"count": 1, "mean": {"r²SCAN": -0.01, "PBEsol": -0.04, "RPBE": -0.12}, "methods'_agreement_beyond_0.05_eV": {"on_each_member's_sign": {"agree": 0, "disagree": 0, "too_close_to_tell": 1}}}}}, "hops": [{"hop": 1, "cell": 1, "between_sites_of": "W", "left_the_site": "With no vacancy beside it, the guest slid 1.3 Å off the site.", "no_binding": "The guest's places with and without the vacancy are 1.9 Å apart, so the difference between two sites would count as binding.", "doubts": ["At the start, the guest lies over 1 Å from its place in the hop of the host's own atom."], "substitution_energy_eV": {"r²SCAN": -0.94, "PBEsol": -0.9, "RPBE": -0.94}, "barrier_of_the_host's_own_atom_eV": {"r²SCAN": 1.27, "PBEsol": 1.15, "RPBE": 1.23}, "vacancy's_formation_energy_with_no_guest_eV": {"r²SCAN": 0.19, "PBEsol": 0.34, "RPBE": 0.08}, "in_r²SCAN": {"with_no_vacancy": {"distance_from_the_site_Å": 1.3, "neighbours": {"W": {"count": 7, "shortest_Å": 2.25, "mean_Å": 2.37}}, "charge_e": -0.92, "volume_Å³": 10.1, "moment_μB": 0.0}, "at_the_start": {"neighbours": {"N": {"count": 1, "shortest_Å": 1.55, "mean_Å": 1.55}, "W": {"count": 5, "shortest_Å": 2.26, "mean_Å": 2.29}}, "charge_e": -0.16, "volume_Å³": 9.3, "moment_μB": 0.0, "atoms_near": "N -0.82 -0.81 -1.03; W 2.18 0.17 0.53; W 0.32 2.23 0.09; W -2.15 0.72 -0.22; W 0.73 -2.11 -0.52; W 0.79 0.29 -2.21; N -0.81 0.85 2.97; W 1.04 1.73 2.59; W -2.38 -2.24 -0.87; N -2.25 1.50 -2.04; W -0.85 -1.67 -3.05"}, "at_the_top": {"neighbours": {"W": {"count": 5, "shortest_Å": 2.21, "mean_Å": 2.37}}, "charge_e": -0.71, "volume_Å³": 12.6, "moment_μB": 0.0, "atoms_near": "N -1.24 0.47 1.68; W 2.02 -0.70 0.58; W -0.04 -1.88 -1.19; W 0.74 1.35 1.73; W -0.40 -1.46 2.02; W 1.20 0.14 -2.28; N -2.14 -1.55 -1.36; W -1.82 -0.06 -2.60; N -0.32 1.34 -2.90; N 1.69 -2.69 -0.55; N -0.28 3.04 1.19; W -2.19 2.21 1.29"}, "moving_most_across_the_top": "the guest", "at_the_end": {"neighbours": {"N": {"count": 2, "shortest_Å": 1.44, "mean_Å": 1.45}, "W": {"count": 3, "shortest_Å": 2.27, "mean_Å": 2.58}}, "charge_e": 1.42, "volume_Å³": 6.1, "moment_μB": 0.0}, "jump_Å": 3.22, "neighbours_left_behind": 6, "other_atoms_that_moved_over_1_Å": [], "band": [[0.0, 0.0], [1.5, 0.34], [1.9, 0.68], [2.9], [3.1, 0.63], [3.5, 1.36], [3.2, 1.18]], "band's_warnings": ["neb_end_point"], "other_bands'_tops_eV": ["1.70"], "moved_with_spin": false, "rise_in_the_cell's_pressure_from_start_to_top_GPa": -0.3, "estimated_change_at_a_relaxed_volume_eV": {"barrier": -0.03}}}, {"hop": 2, "cell": 1, "between_sites_of": "W", "no_binding": "The guest's places with and without the vacancy are 2.1 Å apart, so the difference between two sites would count as binding.", "doubts": ["At the start, the guest lies over 1 Å from its place in the hop of the host's own atom.", "Some of these results are doubtful; see the notes after them."], "substitution_energy_eV": {"r²SCAN": 1.0, "PBEsol": 0.98, "RPBE": 0.98}, "barrier_of_the_host's_own_atom_eV": {"r²SCAN": 1.78, "PBEsol": 1.6, "RPBE": 1.62}, "vacancy's_formation_energy_with_no_guest_eV": {"r²SCAN": 1.09, "PBEsol": 1.42, "RPBE": 1.06}, "in_r²SCAN": {"with_no_vacancy": {"distance_from_the_site_Å": 0.7, "neighbours": {"W": {"count": 8, "shortest_Å": 2.31, "mean_Å": 2.57}}, "charge_e": -0.73, "volume_Å³": 11.1, "moment_μB": 0.0}, "at_the_start": {"neighbours": {"W": {"count": 7, "shortest_Å": 2.3, "mean_Å": 2.43}}, "charge_e": -0.91, "volume_Å³": 11.2, "moment_μB": 0.0, "atoms_near": "W -0.09 -0.27 -2.28; W 1.25 1.68 -0.95; W -0.49 1.72 1.48; W 0.43 -2.34 -0.14; W -1.25 -0.82 1.86; W 2.56 -0.51 -0.27; W -2.20 -1.42 -0.57; W 1.55 -1.69 2.21; N -1.35 -3.15 -0.76; N -3.21 -0.96 1.22"}, "at_the_top": {"neighbours": {"N": {"count": 1, "shortest_Å": 1.97, "mean_Å": 1.97}, "W": {"count": 5, "shortest_Å": 2.25, "mean_Å": 2.33}}, "charge_e": -0.66, "volume_Å³": 11.4, "moment_μB": 0.0, "atoms_near": "N -1.46 0.80 -1.04; W 1.93 -0.56 -1.03; W -0.29 -0.49 2.20; W 1.45 1.52 0.96; W -1.62 1.48 0.87; W 0.28 2.01 -1.42; W -1.12 -0.03 -2.87; W 0.40 -2.55 -1.74; N 3.19 0.71 0.21; W -2.83 -1.18 1.63; N -3.10 -1.67 -0.33"}, "moving_most_across_the_top": "the guest", "at_the_end": {"neighbours": {"N": {"count": 1, "shortest_Å": 1.61, "mean_Å": 1.61}, "W": {"count": 6, "shortest_Å": 2.31, "mean_Å": 2.46}}, "charge_e": -0.23, "volume_Å³": 10.0, "moment_μB": 0.0}, "jump_Å": 2.54, "neighbours_left_behind": 5, "other_atoms_that_moved_over_1_Å": [], "band": [[0.0, 0.0], [0.1, 0.31], [0.7, 1.16], [1.4, 1.42], [2.0, 1.44], [2.4, 1.49], [2.5, 1.42]], "moved_with_spin": false, "rise_in_the_cell's_pressure_from_start_to_top_GPa": 0.28, "estimated_change_at_a_relaxed_volume_eV": {"barrier": 0.02}}, "notes_on_the_results": {"doubts": ["The end lies under 0.05 eV below the top, on the band or in the single points, so the guest may fall straight back.", "At the end, the guest lies over 1 Å from its place in the hop of the host's own atom."]}}, {"hop": 3, "cell": 2, "between_sites_of": "W", "left_the_site": "With no vacancy beside it, the guest slid 1.1 Å off the site.", "doubts": ["At the start, the guest lies over 1 Å from its place in the hop of the host's own atom.", "Some of these results are doubtful; see the notes after them."], "substitution_energy_eV": {"r²SCAN": 0.41, "PBEsol": 0.67, "RPBE": 0.34}, "activation_over_the_host's_own_atom_eV": {"r²SCAN": -0.01, "PBEsol": -0.04, "RPBE": -0.12}, "barrier_of_the_host's_own_atom_eV": {"r²SCAN": 2.74, "PBEsol": 2.79, "RPBE": 2.66}, "vacancy's_formation_energy_with_no_guest_eV": {"PBEsol": 0.62, "RPBE": 0.01}, "in_r²SCAN": {"with_no_vacancy": {"distance_from_the_site_Å": 1.1, "neighbours": {"N": {"count": 1, "shortest_Å": 1.46, "mean_Å": 1.46}, "W": {"count": 5, "shortest_Å": 2.33, "mean_Å": 2.43}}, "charge_e": 0.14, "volume_Å³": 7.8, "moment_μB": 0.0}, "at_the_start": {"neighbours": {"W": {"count": 7, "shortest_Å": 2.23, "mean_Å": 2.49}}, "charge_e": -0.82, "volume_Å³": 11.3, "moment_μB": 0.0, "atoms_near": "W 1.50 0.36 1.62; W 0.69 2.02 -0.84; W 1.58 -1.42 -0.88; W -0.88 1.68 1.46; N -1.68 -0.51 -1.70; W -2.17 1.18 -0.86; W 0.51 -2.26 1.45; W 0.03 0.35 -2.82; N -1.26 -1.79 2.38; W -0.97 -2.18 -2.32; W 3.34 0.62 -0.40; W -2.90 -0.27 1.93; W -0.50 -0.29 3.51; N 1.14 -3.37 -0.18"}, "at_the_top": {"neighbours": {"W": {"count": 3, "shortest_Å": 2.13, "mean_Å": 2.23}}, "charge_e": -0.33, "volume_Å³": 12.5, "moment_μB": 0.0, "atoms_near": "N -1.64 -1.22 0.20; W -0.82 -0.45 1.91; W 0.01 -2.12 -0.81; W 0.82 0.22 -2.12; N 1.00 0.08 2.33; N -0.66 -1.11 -2.36; N 0.27 2.03 -1.78; W -1.32 2.20 1.71; W 2.79 -0.06 1.42; N 2.99 -1.17 -0.23; N 0.19 -3.43 0.79"}, "moving_most_across_the_top": "the guest", "at_the_end": {"neighbours": {"N": {"count": 2, "shortest_Å": 1.4, "mean_Å": 1.41}, "W": {"count": 2, "shortest_Å": 2.17, "mean_Å": 2.31}}, "charge_e": 1.47, "volume_Å³": 5.9, "moment_μB": 0.0}, "jump_Å": 4.4, "neighbours_left_behind": 7, "other_atoms_that_moved_over_1_Å": [], "band": [[0.0, 0.0], [1.4, 0.91], [2.1, 1.44], [2.7, 1.74], [3.0, 1.59], [2.6, 1.51], [3.0, 2.73], [3.5, 2.01], [3.9, 2.48], [4.3, 1.55], [4.4, 1.19]], "other_bands'_tops_eV": ["2.83"], "moved_with_spin": false, "rise_in_the_cell's_pressure_from_start_to_top_GPa": 0.94, "estimated_change_at_a_relaxed_volume_eV": {"barrier": 0.01}}, "notes_on_the_results": {"doubts": ["At the end, the guest lies over 1 Å from its place in the hop of the host's own atom."]}}, {"hop": 4, "cell": 3, "between_sites_of": "W", "no_binding": "The guest's places with and without the vacancy are 1.5 Å apart, so the difference between two sites might count as binding.", "doubts": ["Some of these results are doubtful; see the notes after them."], "substitution_energy_eV": {"r²SCAN": 0.72, "PBEsol": 0.79, "RPBE": 0.74}, "barrier_of_the_host's_own_atom_eV": {"r²SCAN": 0.93, "PBEsol": 0.78, "RPBE": 0.89}, "vacancy's_formation_energy_with_no_guest_eV": {"PBEsol": 1.9, "RPBE": 1.42}, "in_r²SCAN": {"with_no_vacancy": {"distance_from_the_site_Å": 0.4, "neighbours": {"W": {"count": 8, "shortest_Å": 2.37, "mean_Å": 2.54}}, "charge_e": -0.91, "volume_Å³": 11.4, "moment_μB": 0.0}, "at_the_start": {"neighbours": {"W": {"count": 7, "shortest_Å": 2.28, "mean_Å": 2.46}}, "charge_e": -0.95, "volume_Å³": 11.7, "moment_μB": 0.0, "atoms_near": "W 1.15 -0.23 1.96; W -0.93 -0.85 -1.95; W -0.29 -2.29 0.41; W 0.24 1.51 -1.81; W 1.33 2.02 0.56; W 2.51 -0.29 -0.58; W -1.29 1.52 1.99; W -1.79 -0.95 2.35; N -0.13 3.08 -0.58; N -2.64 1.84 0.44; N -0.94 -2.77 -1.59"}, "at_the_top": {"neighbours": {"W": {"count": 7, "shortest_Å": 2.27, "mean_Å": 2.41}}, "charge_e": -0.97, "volume_Å³": 10.8, "moment_μB": 0.0}, "moving_most_across_the_top": "N, 2.9 Å from the guest", "at_the_end": {"neighbours": {"N": {"count": 1, "shortest_Å": 1.43, "mean_Å": 1.43}, "W": {"count": 6, "shortest_Å": 2.26, "mean_Å": 2.51}}, "charge_e": 0.34, "volume_Å³": 7.7, "moment_μB": 0.0}, "jump_Å": 1.09, "neighbours_left_behind": 2, "other_atoms_that_moved_over_1_Å": ["N 1.4", "N 1.0"], "band": [[0.0, 0.0], [0.0, 0.13], [0.2, 1.07], [0.3, 0.82], [0.3, 0.88], [0.3, 0.39], [0.8, -0.17], [0.6, 0.37], [0.6, 0.81], [0.9, 0.77], [1.1, 0.76]], "band's_warnings": ["neb_end_point"], "other_bands'_tops_eV": ["1.07"], "moved_with_spin": false, "rise_in_the_cell's_pressure_from_start_to_top_GPa": -0.35, "estimated_change_at_a_relaxed_volume_eV": {"barrier": -0.03}}, "notes_on_the_results": {"doubts": ["At the start, a host atom lies over 1 Å from its place in the hop of the host's own atom.", "At the end, a host atom lies over 1 Å from its place in the hop of the host's own atom."]}}], "run_times": ["r²SCAN relaxations and elastic bands in our DFT code, for a hop into a vacancy, 4 runs (107 atoms): 28 to 108 s each on one H200.", "searches for lower electronic states, and single points in r²SCAN, PBEsol and RPBE, in our DFT code, 7 runs (107 to 108 atoms): 32 to 92 s each on one H200.", "a search for paths on the learned potential PET-MAD-S 1.6, 4 runs (107 atoms): 507 to 1,284 s each on 4 vCPUs (AMD EPYC).", "r²SCAN relaxations and elastic bands in our DFT code, for a hop into a vacancy, 4 runs (107 atoms): 51 to 162 s each on one H100.", "searches for lower electronic states, and single points in r²SCAN, PBEsol and RPBE, in our DFT code, 8 runs (107 to 108 atoms): 33 to 111 s each on one H100.", "r²SCAN relaxations in our DFT code, of a guest on the host's site, 4 runs (108 atoms): 162 to 687 s each on 8 vCPUs (AMD EPYC).", "r²SCAN relaxation of an element's crystal in our DFT code, 2 runs (1 to 12 atoms): 8 to 9 s each on 8 vCPUs (AMD EPYC).", "PBEsol relaxation of an element's crystal in our DFT code, 2 runs (1 to 12 atoms): 7 s each on 8 vCPUs (AMD EPYC).", "RPBE relaxation of an element's crystal in our DFT code, 2 runs (1 to 12 atoms): 7 to 8 s each on 8 vCPUs (AMD EPYC)."]}